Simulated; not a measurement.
{"formula": "Ca2TeO5", "space_group": "C2/c", "property": "spin–orbit splittings at the band edges", "method": {"name": "r²SCAN with spin–orbit coupling", "program": "dft", "known_error": "In our tests on 11 semiconductors with no atom heavier than tellurium, r²SCAN's split-off energies were typically 5% under the measured ones (in Carrier and Wei, arXiv:cond-mat/0403409), while its gaps are usually too narrow, and its spin splittings have had only one test against measurement (Sakano et al., arXiv:1205.3005)."}, "notes": ["The bands, and so the gap, were made self-consistent with spin–orbit coupling, with no atom moved.", "The crystal has an inversion, which with time reversal keeps every level twofold, so no band's spins are split.", "Coordinates of k are in the reciprocal axes of the conventional cell.", "The remaining notes are on the crystal's structure and ground state.", "The gap in r²SCAN is typically 20 to 30% too narrow, by our tests."], "values": {"r²SCAN_gap_without_the_coupling_eV": 3.38, "r²SCAN_gap_with_the_coupling_eV": 3.39, "valence_top_at": "zone-boundary point k = (1, 0, 0)", "conduction_bottom_at": "Γ", "valence_spin_splitting_meV": 0, "valence_spin_splitting_coefficient_α_eV_Å": 0, "conduction_spin_splitting_meV": 0, "conduction_spin_splitting_coefficient_α_eV_Å": 0}, "structure": {"cell": {"a": 12.021, "b": 5.632, "c": 7.229, "beta": 123.25}, "sites": [["Ca", "8f", 0.1566, 0.48, 0.4923], ["Te", "4a", 0, 0, 0], ["O", "4e", 0, 0.84, 0.25], ["O", "8f", 0.0559, 0.3009, 0.1358], ["O", "8f", 0.1813, 0.0907, 0.6264]], "relaxed_in": "r²SCAN", "starting_structure": "a calculated one from the Open Quantum Materials Database"}, "ground_state": {"method": "r²SCAN", "program": "dft", "energy_above_hull_meV_per_atom": 40, "magnetic_order": "none"}, "notes_on_the_results": {"notes": ["Without the coupling, neither edge is a threefold level that lies clear of the other bands, so no split-off energy is given.", "The remaining notes are on the crystal's structure and ground state.", "Another structure of this formula, one built by analogy with a form of Ca₂UO₅, in space group P2_1/c, lies 38 meV per atom below the crystal."]}, "run_times": {"this_property": ["r²SCAN+SOC single point with band energies (16 atoms, 48 k-points, with a search for the band edges over many further k-points): 16 s on 16 vCPUs (AMD EPYC)."]}}